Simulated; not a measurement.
{"formula": "CsPrS2", "space_group": "R-3m", "property": "point defect", "of": {"defect": "Ho on Pr's site"}, "method": {"name": "HSE06 supercell at one k-point, with the atoms held where r²SCAN+rVV10 left them after a search in PBEsol, and corrected for its size, with the 4f electrons of Ho held in the core, as many as Ho³⁺ has", "program": "VASP 6.6.1, with our DFT code for the band gap and the permittivities, and pydefect 0.10.1 for the correction", "known_error": "This sort of defect wasn't checked systematically, but donors' levels deeper than 0.1 eV were 0.3 eV from measured ones on average, and anion vacancies' 0.5 eV; any level at which the 4f shell of Ho gains or loses an electron is missing, and so is any charge that needs one; it binds localised holes less deeply than our study in r²SCAN, by up to 2 eV in the widest gaps."}, "notes": ["Charges from +4 to −2 were calculated, in a supercell of 48 atoms whose images lie 12.0 Å apart. There, at one mean-value k-point, away from Γ, VASP relaxed 20 defect structures with PBEsol, and then, with r²SCAN+rVV10, the best at each charge that the defect held. A relaxation stops, often at its first step in the second functional, once it is predicted to gain under 4 meV more in the first or 8 meV in the second, and that gain is counted. One that runs out of steps may have up to 50 meV left. The size correction (after Kumagai and Oba) uses a static permittivity of 8.7 to 14.5 by axis.", "The 4f electrons of Ho are held in the core, so any band edge, level or trapping that they would bring is left out.", "An electron that might trap itself beside it wasn't sought. This Ho has no valence electron left to give once the defect's charge is 0, so at +2 the further holes are on the host's atoms. Only the nearest neighbours are listed, so longer bonds may be left out.", "The remaining notes are on the crystal's structure and ground state.", "Pr is calculated as trivalent, with its 4f electrons held in the core, so their moment and levels are left out. Its PAW file is pslibrary's, regenerated with an added f projector that was set by agreement with VASP.", "The gap in r²SCAN+rVV10 is usually too narrow, but the 4f levels that are left out, above all Pr's and Tb's, can really lie inside a wide gap, and make the real one narrower still."], "caution": "Some of these results are doubtful; see the notes after them.", "values": {"host_band_gap_eV": 3.01, "stable_charges": [2, 0], "transition_levels": [{"charges": "+2/0", "above_valence_band_eV": 0.32, "below_conduction_band_eV": 2.69}]}, "structure": {"cell": {"a": 4.242, "c": 24.194}, "sites": [["Cs", "3a", 0, 0, 0], ["Pr", "3b", 0, 0, 0.5], ["S", "6c", 0, 0, 0.23]], "relaxed_in": "r²SCAN+rVV10", "starting_structure": "a calculated one from the Materials Project"}, "ground_state": {"method": "r²SCAN+rVV10", "program": "our DFT code", "energy_above_hull_meV_per_atom": 0, "magnetic_order_without_4f_moments": "none"}, "notes_on_the_results": {"notes": ["VASP then ran HSE06 on three of the defect's structures and on the perfect cell, with the atoms held. Those are the states that were stable in r²SCAN or might become so, and the hybrid hasn't tested any other charge. The valence-band top is the perfect cell's highest level, moved by r²SCAN's step from its k-point to the true top, and the gap of 3.0 eV is HSE06's by our DFT code. The 4f electrons of Pr are held in the core, so any band edge, level or trapping that they would bring is left out.", "As the Fermi level rises through the gap, the defect's charge goes from +2 to 0. (+2/0) lies 0.32 eV above the valence-band top and 2.69 eV below the conduction-band bottom. It takes more than one electron at once (negative U), and there the charge +1 lies 0.37 eV higher. No negative state was found to be stable in the gap.", "Counting from the valence-band top, the study from r²SCAN+rVV10's energies, in the same gap, has (+2/+1) at 0.05 eV; (+1/0) at 0.23 eV. That study's energy at a charge of +1 isn't plain r²SCAN's, whose self-interaction tends to spread a carrier. The trapped hole's energy is taken from its orbital, as calculated in the same structure without that carrier.", "At a charge of 0, it has 6 S at 2.78 Å, where Pr had 6 S at 2.89 Å. At a charge of +2, it has 6 S at 2.61 to 2.78 Å, where Pr had 6 S at 2.89 Å, and lies 0.5 Å off the site, and 2 S atoms have moved 0.9 Å towards the defect's site, and two S have formed a bond of 2.15 Å.", "HSE06 often makes so wide a gap too narrow, by a few tenths of an eV or, in the widest, by over 2 eV, so levels may lie further from one edge or both than is given, and one just inside the true gap may be missed.", "Another form of this crystal is 3 meV per atom lower, so this one may be unstable to a distortion that this supercell can't hold."]}, "run_times": {"this_property": ["Our DFT code, r²SCAN single point, 2 runs (4 atoms): 6 s (81 k-points) and 9 s (392 k-points) on 4 vCPUs (Intel Xeon).", "Our DFT code, r²SCAN single point with band energies, 3 runs (4 atoms): from 6 s (81 k-points, bands at 50 k-points) to 6 s (196 k-points, bands at 4 k-points) on 4 vCPUs (Intel Xeon), summing to 18 s.", "Our DFT code, HSE06 single point with band energies (4 atoms, 81 k-points, bands at 1 k-point): 16 s on 16 vCPUs (Intel Xeon).", "Our DFT code, r²SCAN DFPT Γ-point phonons, permittivity and Born charges with their ground state (4 atoms, 196 k-points, 256-point k-mesh for the field's response in a reduced basis, 672-point k-mesh for the sum of the electric susceptibility): 1.8 min on 16 vCPUs (Intel Xeon).", "pydefect, finite-size charge corrections, 25 runs: 2 to 4 s each on 4 vCPUs, summing to 59 s.", "Its runs, timed or not, include those on the perfect crystal, and the semilocal search for the defect's structures."]}}